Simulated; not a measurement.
{"material": "amorphous AlScO₃ on 4H-SiC", "family": "amorphous insulators on GaN and silicon carbide", "design": {"channel": "4H-SiC", "host": "Al", "guest": "Sc", "share": 0.5, "nitrogen": 0}, "what": "one periodic stack of amorphous AlScO₃ and 4H-SiC(0001), with two interfaces", "formula": "Al21Sc21C120H24O75Si120", "method": "Quenched from the melt with the learned potential PET-MAD, and partly relaxed in r²SCAN with the channel's inner planes held. The barriers use this stack's line-up, HSE06 edges for the channel, and dielectric-dependent PBE0 edges for the vibrating glass. The channel is two mirrored halves, whose backs are capped with hydrogen and face each other across a gap.", "check_against_measurements": {"summary": "Barriers for holes were compared with 18 photoemission values from three groups, mostly of simple oxides on GaN. A change of insulator within one group's values was 0.63 eV off, against 1.03 eV for predicting no change, but among the metal oxides alone it was hardly better than predicting no change. Barriers for electrons failed the same check (1.6 eV off, no better than no change), and oxynitrides, the interface's own dipole and the other properties are unchecked.", "properties": {"barrier for holes": {"bar": "missed, with an error in a change of 0.63 eV, where 0.5 was allowed and predicting no change gives 1.03", "least_change_taken_as_resolved": "0.65 eV"}}, "failed": {"barrier for electrons": "an error in a change of 1.63 eV, against a bar of 0.50 and 1.60 for predicting no change"}}, "caveats": ["The hybrid's gaps of these glasses can miss those of real films by about 2 eV either way. Silica's is 9.9 eV against a measured 8.9 (Afanas'ev and Stesmans, 2000), and MgO's barriers on GaN are 2.3 eV for holes and 0.1 for electrons, against a measured 1.2 and 2.8 (Supardan and colleagues, 2019)."], "caution": "Some of these results are doubtful; see the notes after them.", "against_photoemission": "This very pair wasn't compared. In the check's Al₂O₃ on 4H-SiC, the insulator's conduction edge over the channel's valence edge is 0.82 eV below one group's measured value, and the barrier for holes is 0.71 eV above one group's measured value. In the check's Al₂Hf₂O₇ on 4H-SiC, the insulator's conduction edge over the channel's valence edge is 0.24 eV below one group's measured value, and the barrier for holes is 1.01 eV above one group's measured value. This design may miss by another amount.", "quench_ps": 13.8, "barriers_ev": {"electrons": 1.405, "holes": 1.995}, "r2scan_gap_at_one_k_point_ev": 3.133, "largest_force_left_ev_angstrom": 0.095, "structure_from_learned_potential": {"lattice_angstrom": [[9.228, 5.328, 0.0], [-9.228, 5.328, 0.0], [0.0, 0.0, 43.791]], "sites_fractional": [["Si", 0.0024, 0.5062, 0.6264], ["Si", 0.1709, 0.8399, 0.626], ["Si", 0.0056, 0.0095, 0.6257], ["Si", 0.1696, 0.3379, 0.6272], ["Si", 0.3371, 0.6733, 0.6257], ["Si", 0.3304, 0.1702, 0.6247], ["Si", 0.5058, 0.5082, 0.6259], ["Si", 0.6731, 0.8421, 0.6261], ["Si", 0.497, 0.0062, 0.6269], ["Si", 0.6666, 0.3418, 0.6262], ["Si", 0.8396, 0.6766, 0.6238], ["Si", 0.8352, 0.1758, 0.6277], ["C", 0.1691, 0.6715, 0.6118], ["C", 0.3334, 0.0052, 0.6108], ["C", 0.1679, 0.1739, 0.6108], ["C", 0.3365, 0.505, 0.6126], ["C", 0.5036, 0.8407, 0.6125], ["C", 0.5001, 0.3382, 0.6118], ["C", 0.6705, 0.6737, 0.6109], ["C", 0.8374, 0.0089, 0.6123], ["C", 0.6662, 0.1728, 0.613], ["C", 0.8355, 0.5052, 0.6116], ["C", 0.0054, 0.8416, 0.6114], ["C", 0.0037, 0.3399, 0.6125], ["Si", 0.167, 0.6672, 0.5684], ["Si", 0.3332, 0.0005, 0.5681], ["Si", 0.1665, 0.168, 0.568], ["Si", 0.3336, 0.5005, 0.5687], ["Si", 0.5006, 0.8348, 0.5688], ["Si", 0.5001, 0.3341, 0.5683], ["Si", 0.6671, 0.6678, 0.568], ["Si", 0.834, 0.0018, 0.5688], ["Si", 0.6663, 0.1675, 0.569], ["Si", 0.8336, 0.5003, 0.5682], ["Si", 0.0011, 0.8349, 0.5681], ["Si", 0.0008, 0.3343, 0.5689], ["C", 0.1667, 0.5, 0.554], ["C", 0.3333, 0.8333, 0.554], ["C", 0.1667, 1.0, 0.554], ["C", 0.3333, 0.3333, 0.554], ["C", 0.5, 0.6667, 0.554], ["C", 0.5, 0.1667, 0.554], ["C", 0.6667, 0.5, 0.554], ["C", 0.8333, 0.8333, 0.554], ["C", 0.6667, 1.0, 0.554], ["C", 0.8333, 0.3333, 0.554], ["C", 0.0, 0.6667, 0.554], ["C", 0.0, 0.1667, 0.554], ["Si", 0.1667, 0.5, 0.5108], ["Si", 0.3333, 0.8333, 0.5108], ["Si", 0.1667, 1.0, 0.5108], ["Si", 0.3333, 0.3333, 0.5108], ["Si", 0.5, 0.6667, 0.5108], ["Si", 0.5, 0.1667, 0.5108], ["Si", 0.6667, 0.5, 0.5108], ["Si", 0.8333, 0.8333, 0.5108], ["Si", 0.6667, 1.0, 0.5108], ["Si", 0.8333, 0.3333, 0.5108], ["Si", 0.0, 0.6667, 0.5108], ["Si", 0.0, 0.1667, 0.5108], ["C", 0.1667, 0.6667, 0.4964], ["C", 0.3333, 0.0, 0.4964], ["C", 0.1667, 0.1667, 0.4964], ["C", 0.3333, 0.5, 0.4964], ["C", 0.5, 0.8333, 0.4964], ["C", 0.5, 0.3333, 0.4964], ["C", 0.6667, 0.6667, 0.4964], ["C", 0.8333, 0.0, 0.4964], ["C", 0.6667, 0.1667, 0.4964], ["C", 0.8333, 0.5, 0.4964], ["C", 0.0, 0.8333, 0.4964], ["C", 0.0, 0.3333, 0.4964], ["Si", 0.1667, 0.6667, 0.4533], ["Si", 0.3333, 0.0, 0.4533], ["Si", 0.1667, 0.1667, 0.4533], ["Si", 0.3333, 0.5, 0.4533], ["Si", 0.5, 0.8333, 0.4533], ["Si", 0.5, 0.3333, 0.4533], ["Si", 0.6667, 0.6667, 0.4533], ["Si", 0.8333, 0.0, 0.4533], ["Si", 0.6667, 0.1667, 0.4533], ["Si", 0.8333, 0.5, 0.4533], ["Si", 0.0, 0.8333, 0.4533], ["Si", 0.0, 0.3333, 0.4533], ["C", 1.0, 0.5, 0.439], ["C", 0.1667, 0.8333, 0.439], ["C", 0.0, 0.0, 0.439], ["C", 0.1667, 0.3333, 0.439], ["C", 0.3333, 0.6667, 0.439], ["C", 0.3333, 0.1667, 0.439], ["C", 0.5, 0.5, 0.439], ["C", 0.6667, 0.8333, 0.439], ["C", 0.5, 1.0, 0.439], ["C", 0.6667, 0.3333, 0.439], ["C", 0.8333, 0.6667, 0.439], ["C", 0.8333, 0.1667, 0.439], ["Si", 1.0, 0.5, 0.3958], ["Si", 0.1667, 0.8333, 0.3958], ["Si", 0.0, 0.0, 0.3958], ["Si", 0.1667, 0.3333, 0.3958], ["Si", 0.3333, 0.6667, 0.3958], ["Si", 0.3333, 0.1667, 0.3958], ["Si", 0.5, 0.5, 0.3958], ["Si", 0.6667, 0.8333, 0.3958], ["Si", 0.5, 1.0, 0.3958], ["Si", 0.6667, 0.3333, 0.3958], ["Si", 0.8333, 0.6667, 0.3958], ["Si", 0.8333, 0.1667, 0.3958], ["C", 0.1667, 0.6667, 0.3814], ["C", 0.3333, 0.0, 0.3814], ["C", 0.1667, 0.1667, 0.3814], ["C", 0.3333, 0.5, 0.3814], ["C", 0.5, 0.8333, 0.3814], ["C", 0.5, 0.3333, 0.3814], ["C", 0.6667, 0.6667, 0.3814], ["C", 0.8333, 0.0, 0.3814], ["C", 0.6667, 0.1667, 0.3814], ["C", 0.8333, 0.5, 0.3814], ["C", 0.0, 0.8333, 0.3814], ["C", 0.0, 0.3333, 0.3814], ["H", 0.1667, 0.6667, 0.357], ["H", 0.3333, 0.0, 0.357], ["H", 0.1667, 0.1667, 0.357], ["H", 0.3333, 0.5, 0.357], ["H", 0.5, 0.8333, 0.357], ["H", 0.5, 0.3333, 0.357], ["H", 0.6667, 0.6667, 0.357], ["H", 0.8333, 0.0, 0.357], ["H", 0.6667, 0.1667, 0.357], ["H", 0.8333, 0.5, 0.357], ["H", 0.0, 0.8333, 0.357], ["H", 0.0, 0.3333, 0.357], ["Si", 0.9919, 0.4925, 0.0002], ["Si", 0.161, 0.8295, 0.9994], ["Si", 0.0024, 0.9992, 0.9991], ["Si", 0.1614, 0.3265, 0.0006], ["Si", 0.3216, 0.6557, 0.9982], ["Si", 0.3363, 0.1689, 1.0], ["Si", 0.4991, 0.4967, 0.9984], ["Si", 0.6641, 0.8286, 0.0], ["Si", 0.4965, 0.9954, 0.0001], ["Si", 0.6657, 0.3341, 0.0008], ["Si", 0.8318, 0.6666, 0.999], ["Si", 0.8244, 0.1602, 0.001], ["C", 0.1613, 0.6621, 0.0136], ["C", 0.3305, 0.997, 0.0132], ["C", 0.1668, 0.1646, 0.0143], ["C", 0.3303, 0.4958, 0.013], ["C", 0.4934, 0.8258, 0.0131], ["C", 0.4999, 0.3339, 0.0148], ["C", 0.6639, 0.6634, 0.0138], ["C", 0.8321, 0.9963, 0.0136], ["C", 0.6606, 0.1634, 0.0149], ["C", 0.8319, 0.5001, 0.0144], ["C", 0.9981, 0.8321, 0.0142], ["C", 0.9949, 0.3275, 0.0146], ["Si", 0.1659, 0.666, 0.0572], ["Si", 0.3329, 0.9996, 0.0571], ["Si", 0.1667, 0.1663, 0.0575], ["Si", 0.3333, 0.4998, 0.057], ["Si", 0.4984, 0.8315, 0.0571], ["Si", 0.5001, 0.3338, 0.0576], ["Si", 0.6662, 0.666, 0.0572], ["Si", 0.8335, 0.9992, 0.0573], ["Si", 0.6653, 0.1661, 0.0578], ["Si", 0.8334, 0.5005, 0.0575], ["Si", 0.9997, 0.8332, 0.0573], ["Si", 0.9991, 0.3323, 0.0577], ["C", 0.1667, 0.5, 0.0717], ["C", 0.3333, 0.8333, 0.0717], ["C", 0.1667, 1.0, 0.0717], ["C", 0.3333, 0.3333, 0.0717], ["C", 0.5, 0.6667, 0.0717], ["C", 0.5, 0.1667, 0.0717], ["C", 0.6667, 0.5, 0.0717], ["C", 0.8333, 0.8333, 0.0717], ["C", 0.6667, 1.0, 0.0717], ["C", 0.8333, 0.3333, 0.0717], ["C", 0.0, 0.6667, 0.0717], ["C", 0.0, 0.1667, 0.0717], ["Si", 0.1667, 0.5, 0.115], ["Si", 0.3333, 0.8333, 0.115], ["Si", 0.1667, 1.0, 0.115], ["Si", 0.3333, 0.3333, 0.115], ["Si", 0.5, 0.6667, 0.115], ["Si", 0.5, 0.1667, 0.115], ["Si", 0.6667, 0.5, 0.115], ["Si", 0.8333, 0.8333, 0.115], ["Si", 0.6667, 1.0, 0.115], ["Si", 0.8333, 0.3333, 0.115], ["Si", 0.0, 0.6667, 0.115], ["Si", 0.0, 0.1667, 0.115], ["C", 0.1667, 0.6667, 0.1294], ["C", 0.3333, 0.0, 0.1294], ["C", 0.1667, 0.1667, 0.1294], ["C", 0.3333, 0.5, 0.1294], ["C", 0.5, 0.8333, 0.1294], ["C", 0.5, 0.3333, 0.1294], ["C", 0.6667, 0.6667, 0.1294], ["C", 0.8333, 0.0, 0.1294], ["C", 0.6667, 0.1667, 0.1294], ["C", 0.8333, 0.5, 0.1294], ["C", 0.0, 0.8333, 0.1294], ["C", 0.0, 0.3333, 0.1294], ["Si", 0.1667, 0.6667, 0.1725], ["Si", 0.3333, 0.0, 0.1725], ["Si", 0.1667, 0.1667, 0.1725], ["Si", 0.3333, 0.5, 0.1725], ["Si", 0.5, 0.8333, 0.1725], ["Si", 0.5, 0.3333, 0.1725], ["Si", 0.6667, 0.6667, 0.1725], ["Si", 0.8333, 0.0, 0.1725], ["Si", 0.6667, 0.1667, 0.1725], ["Si", 0.8333, 0.5, 0.1725], ["Si", 0.0, 0.8333, 0.1725], ["Si", 0.0, 0.3333, 0.1725], ["C", 1.0, 0.5, 0.1867], ["C", 0.1667, 0.8333, 0.1867], ["C", 0.0, 0.0, 0.1867], ["C", 0.1667, 0.3333, 0.1867], ["C", 0.3333, 0.6667, 0.1867], ["C", 0.3333, 0.1667, 0.1867], ["C", 0.5, 0.5, 0.1867], ["C", 0.6667, 0.8333, 0.1867], ["C", 0.5, 1.0, 0.1867], ["C", 0.6667, 0.3333, 0.1867], ["C", 0.8333, 0.6667, 0.1867], ["C", 0.8333, 0.1667, 0.1867], ["Si", 1.0, 0.5, 0.23], ["Si", 0.1667, 0.8333, 0.23], ["Si", 0.0, 0.0, 0.23], ["Si", 0.1667, 0.3333, 0.23], ["Si", 0.3333, 0.6667, 0.23], ["Si", 0.3333, 0.1667, 0.23], ["Si", 0.5, 0.5, 0.23], ["Si", 0.6667, 0.8333, 0.23], ["Si", 0.5, 1.0, 0.23], ["Si", 0.6667, 0.3333, 0.23], ["Si", 0.8333, 0.6667, 0.23], ["Si", 0.8333, 0.1667, 0.23], ["C", 0.1667, 0.6667, 0.2444], ["C", 0.3333, 0.0, 0.2444], ["C", 0.1667, 0.1667, 0.2444], ["C", 0.3333, 0.5, 0.2444], ["C", 0.5, 0.8333, 0.2444], ["C", 0.5, 0.3333, 0.2444], ["C", 0.6667, 0.6667, 0.2444], ["C", 0.8333, 0.0, 0.2444], ["C", 0.6667, 0.1667, 0.2444], ["C", 0.8333, 0.5, 0.2444], ["C", 0.0, 0.8333, 0.2444], ["C", 0.0, 0.3333, 0.2444], ["H", 0.1667, 0.6667, 0.2688], ["H", 0.3333, 0.0, 0.2688], ["H", 0.1667, 0.1667, 0.2688], ["H", 0.3333, 0.5, 0.2688], ["H", 0.5, 0.8333, 0.2688], ["H", 0.5, 0.3333, 0.2688], ["H", 0.6667, 0.6667, 0.2688], ["H", 0.8333, 0.0, 0.2688], ["H", 0.6667, 0.1667, 0.2688], ["H", 0.8333, 0.5, 0.2688], ["H", 0.0, 0.8333, 0.2688], ["H", 0.0, 0.3333, 0.2688], ["O", 0.8354, 0.1952, 0.6643], ["Sc", 0.8909, 0.5596, 0.811], ["O", 0.0545, 0.549, 0.7846], ["O", 0.0013, 0.5114, 0.6645], ["O", 0.3349, 0.8432, 0.7852], ["O", 0.1814, 0.992, 0.7765], ["O", 0.8145, 0.0002, 0.8602], ["Al", 0.6425, 0.9672, 0.9412], ["O", 0.1496, 0.3782, 0.8424], ["Sc", 0.863, 0.9101, 0.6949], ["O", 0.5896, 0.0331, 0.7644], ["O", 0.8361, 0.6804, 0.962], ["Al", 0.0631, 0.6321, 0.8704], ["O", 0.9001, 0.2233, 0.7661], ["O", 0.285, 0.6299, 0.9595], ["O", 0.8033, 0.5222, 0.712], ["O", 0.6163, 0.1623, 0.855], ["Al", 0.1304, 0.462, 0.9441], ["O", 0.6891, 0.6802, 0.7094], ["Sc", 0.7818, 0.6187, 0.8732], ["Sc", 0.8554, 0.9288, 0.8196], ["O", 0.1876, 0.3904, 0.7716], ["O", 0.1763, 0.3347, 0.6655], ["Al", 0.6733, 0.0358, 0.8526], ["O", 0.2945, 0.9335, 0.9023], ["Al", 0.7703, 0.6281, 0.7409], ["Sc", 0.3221, 0.8356, 0.9346], ["O", 0.8833, 0.782, 0.8447], ["Sc", 0.0923, 0.9204, 0.8617], ["O", 0.0465, 0.0223, 0.902], ["O", 0.9182, 0.9704, 0.7733], ["Al", 0.0094, 0.8774, 0.7625], ["O", 0.7676, 0.3393, 0.7988], ["O", 0.6092, 0.483, 0.9074], ["O", 0.6858, 0.8431, 0.6633], ["O", 0.0223, 0.0232, 0.6631], ["O", 0.0044, 0.7267, 0.8948], ["O", 0.2262, 0.6248, 0.882], ["O", 0.0069, 0.4069, 0.7214], ["O", 0.3525, 0.1892, 0.9629], ["Sc", 0.1948, 0.186, 0.9321], ["Sc", 0.4646, 0.1773, 0.6943], ["Al", 0.3378, 0.858, 0.691], ["O", 0.9842, 0.4676, 0.9627], ["O", 0.47, 0.0061, 0.6638], ["O", 0.7919, 0.1434, 0.9642], ["Sc", 0.3722, 0.02, 0.764], ["O", 0.6117, 0.2215, 0.9144], ["Al", 0.6923, 0.5444, 0.6822], ["O", 0.7168, 0.0393, 0.8129], ["O", 0.5059, 0.4947, 0.9609], ["O", 0.499, 0.8159, 0.9155], ["O", 0.6637, 0.3638, 0.6646], ["O", 0.5088, 0.8649, 0.8511], ["Al", 0.1875, 0.1913, 0.6881], ["Sc", 0.9826, 0.8253, 0.934], ["O", 0.0244, 0.0072, 0.9617], ["O", 0.253, 0.3728, 0.9033], ["Sc", 0.4371, 0.119, 0.8816], ["Al", 0.2554, 0.4507, 0.81], ["O", 0.1764, 0.8361, 0.6635], ["Al", 0.1528, 0.4232, 0.8801], ["O", 0.1063, 0.7159, 0.8337], ["Sc", 0.8287, 0.3354, 0.6937], ["O", 0.4565, 0.1885, 0.793], ["O", 0.5992, 0.5252, 0.76], ["O", 0.4843, 0.5989, 0.8817], ["O", 0.0679, 0.0509, 0.8314], ["Al", 0.7374, 0.1709, 0.7859], ["O", 0.5302, 0.5242, 0.6635], ["Sc", 0.0177, 0.6963, 0.6941], ["O", 0.3489, 0.9977, 0.7172], ["Sc", 0.805, 0.2825, 0.9303], ["O", 0.4005, 0.4222, 0.8011], ["O", 0.6371, 0.7494, 0.8027], ["O", 0.3514, 0.2683, 0.7152], ["Sc", 0.1811, 0.5147, 0.6945], ["O", 0.3528, 0.5357, 0.7179], ["O", 0.8823, 0.5054, 0.859], ["Al", 0.4274, 0.4034, 0.886], ["O", 0.3155, 0.1687, 0.6621], ["O", 0.962, 0.8173, 0.723], ["O", 0.6849, 0.5214, 0.8254], ["O", 0.3413, 0.676, 0.6635], ["O", 0.8878, 0.6921, 0.7745], ["Sc", 0.594, 0.6568, 0.9274], ["O", 0.7705, 0.0665, 0.9124], ["Al", 0.5866, 0.5662, 0.7994], ["Sc", 0.2715, 0.1518, 0.8168], ["O", 0.788, 0.7921, 0.9079], ["O", 0.1894, 0.6988, 0.7096], ["O", 0.0217, 0.3957, 0.9095], ["O", 0.7759, 0.9987, 0.7227], ["O", 0.1527, 0.3242, 0.9624], ["Al", 0.2037, 0.6932, 0.8039], ["O", 0.4974, 0.979, 0.9618], ["O", 0.1557, 0.8248, 0.9615], ["O", 0.3809, 0.2407, 0.9098], ["O", 0.3285, 0.6374, 0.8137], ["O", 0.4892, 0.8529, 0.7097], ["Al", 0.8607, 0.9786, 0.8966], ["O", 0.6733, 0.3447, 0.9636], ["O", 0.6474, 0.1876, 0.7133], ["O", 0.2919, 0.0247, 0.8458], ["O", 0.6597, 0.8309, 0.9621], ["O", 0.4375, 0.3036, 0.854], ["Al", 0.9305, 0.0967, 0.7463], ["Sc", 0.5147, 0.8416, 0.8029], ["Al", 0.4279, 0.7285, 0.8786], ["O", 0.0525, 0.1211, 0.7172], ["Al", 0.6214, 0.0169, 0.7251], ["O", 0.8476, 0.6812, 0.6617], ["Sc", 0.3756, 0.4098, 0.7483], ["Al", 0.5372, 0.3199, 0.9357], ["Sc", 0.5948, 0.2988, 0.8261], ["Sc", 0.5158, 0.6936, 0.6931], ["Al", 0.0378, 0.4081, 0.761]]}, "structure_after_r2scan": {"lattice_angstrom": [[9.228, 5.328, 0.0], [-9.228, 5.328, 0.0], [0.0, 0.0, 43.791]], "sites_fractional": [["Si", 0.0036, 0.5039, 0.6263], ["Si", 0.1719, 0.8376, 0.626], ["Si", 0.0066, 0.0071, 0.6255], ["Si", 0.1706, 0.3354, 0.6272], ["Si", 0.3382, 0.6712, 0.6258], ["Si", 0.3317, 0.1679, 0.6246], ["Si", 0.5069, 0.5058, 0.6259], ["Si", 0.6744, 0.8398, 0.6262], ["Si", 0.4982, 0.0036, 0.6267], ["Si", 0.6675, 0.3391, 0.626], ["Si", 0.8403, 0.6741, 0.6239], ["Si", 0.8362, 0.1733, 0.6276], ["C", 0.1701, 0.6695, 0.6118], ["C", 0.3344, 0.0032, 0.6108], ["C", 0.1691, 0.1719, 0.6107], ["C", 0.3374, 0.5031, 0.6127], ["C", 0.5047, 0.8386, 0.6125], ["C", 0.501, 0.3362, 0.6117], ["C", 0.6715, 0.6718, 0.6109], ["C", 0.8382, 0.0067, 0.6122], ["C", 0.6673, 0.1707, 0.6129], ["C", 0.8364, 0.5033, 0.6116], ["C", 0.0059, 0.8393, 0.6114], ["C", 0.0047, 0.3378, 0.6125], ["Si", 0.1671, 0.6668, 0.5685], ["Si", 0.3332, 0.0002, 0.5681], ["Si", 0.1667, 0.1676, 0.568], ["Si", 0.3338, 0.5001, 0.5688], ["Si", 0.5009, 0.8344, 0.5688], ["Si", 0.5001, 0.3336, 0.5684], ["Si", 0.6673, 0.6675, 0.5681], ["Si", 0.8341, 0.0014, 0.5688], ["Si", 0.6664, 0.1672, 0.569], ["Si", 0.8338, 0.5, 0.5683], ["Si", 0.0013, 0.8346, 0.5682], ["Si", 0.001, 0.334, 0.569], ["C", 0.1667, 0.5, 0.554], ["C", 0.3333, 0.8333, 0.554], ["C", 0.1667, 1.0, 0.554], ["C", 0.3333, 0.3333, 0.554], ["C", 0.5, 0.6667, 0.554], ["C", 0.5, 0.1667, 0.554], ["C", 0.6667, 0.5, 0.554], ["C", 0.8333, 0.8333, 0.554], ["C", 0.6667, 1.0, 0.554], ["C", 0.8333, 0.3333, 0.554], ["C", 0.0, 0.6667, 0.554], ["C", 0.0, 0.1667, 0.554], ["Si", 0.1667, 0.5, 0.5108], ["Si", 0.3333, 0.8333, 0.5108], ["Si", 0.1667, 1.0, 0.5108], ["Si", 0.3333, 0.3333, 0.5108], ["Si", 0.5, 0.6667, 0.5108], ["Si", 0.5, 0.1667, 0.5108], ["Si", 0.6667, 0.5, 0.5108], ["Si", 0.8333, 0.8333, 0.5108], ["Si", 0.6667, 1.0, 0.5108], ["Si", 0.8333, 0.3333, 0.5108], ["Si", 0.0, 0.6667, 0.5108], ["Si", 0.0, 0.1667, 0.5108], ["C", 0.1667, 0.6667, 0.4964], ["C", 0.3333, 0.0, 0.4964], ["C", 0.1667, 0.1667, 0.4964], ["C", 0.3333, 0.5, 0.4964], ["C", 0.5, 0.8333, 0.4964], ["C", 0.5, 0.3333, 0.4964], ["C", 0.6667, 0.6667, 0.4964], ["C", 0.8333, 0.0, 0.4964], ["C", 0.6667, 0.1667, 0.4964], ["C", 0.8333, 0.5, 0.4964], ["C", 0.0, 0.8333, 0.4964], ["C", 0.0, 0.3333, 0.4964], ["Si", 0.1667, 0.6667, 0.4533], ["Si", 0.3333, 0.0, 0.4533], ["Si", 0.1667, 0.1667, 0.4533], ["Si", 0.3333, 0.5, 0.4533], ["Si", 0.5, 0.8333, 0.4533], ["Si", 0.5, 0.3333, 0.4533], ["Si", 0.6667, 0.6667, 0.4533], ["Si", 0.8333, 0.0, 0.4533], ["Si", 0.6667, 0.1667, 0.4533], ["Si", 0.8333, 0.5, 0.4533], ["Si", 0.0, 0.8333, 0.4533], ["Si", 0.0, 0.3333, 0.4533], ["C", 1.0, 0.5, 0.439], ["C", 0.1667, 0.8333, 0.439], ["C", 0.0, 0.0, 0.439], ["C", 0.1667, 0.3333, 0.439], ["C", 0.3333, 0.6667, 0.439], ["C", 0.3333, 0.1667, 0.439], ["C", 0.5, 0.5, 0.439], ["C", 0.6667, 0.8333, 0.439], ["C", 0.5, 1.0, 0.439], ["C", 0.6667, 0.3333, 0.439], ["C", 0.8333, 0.6667, 0.439], ["C", 0.8333, 0.1667, 0.439], ["Si", 1.0, 0.5, 0.3958], ["Si", 0.1667, 0.8333, 0.3958], ["Si", 0.0, 0.0, 0.3958], ["Si", 0.1667, 0.3333, 0.3958], ["Si", 0.3333, 0.6667, 0.3958], ["Si", 0.3333, 0.1667, 0.3958], ["Si", 0.5, 0.5, 0.3958], ["Si", 0.6667, 0.8333, 0.3958], ["Si", 0.5, 1.0, 0.3958], ["Si", 0.6667, 0.3333, 0.3958], ["Si", 0.8333, 0.6667, 0.3958], ["Si", 0.8333, 0.1667, 0.3958], ["C", 0.1667, 0.6667, 0.3814], ["C", 0.3333, 0.0, 0.3814], ["C", 0.1667, 0.1667, 0.3814], ["C", 0.3333, 0.5, 0.3814], ["C", 0.5, 0.8333, 0.3814], ["C", 0.5, 0.3333, 0.3814], ["C", 0.6667, 0.6667, 0.3814], ["C", 0.8333, 0.0, 0.3814], ["C", 0.6667, 0.1667, 0.3814], ["C", 0.8333, 0.5, 0.3814], ["C", 0.0, 0.8333, 0.3814], ["C", 0.0, 0.3333, 0.3814], ["H", 0.1667, 0.6667, 0.357], ["H", 0.3333, 0.0, 0.357], ["H", 0.1667, 0.1667, 0.357], ["H", 0.3333, 0.5, 0.357], ["H", 0.5, 0.8333, 0.357], ["H", 0.5, 0.3333, 0.357], ["H", 0.6667, 0.6667, 0.357], ["H", 0.8333, 0.0, 0.357], ["H", 0.6667, 0.1667, 0.357], ["H", 0.8333, 0.5, 0.357], ["H", 0.0, 0.8333, 0.357], ["H", 0.0, 0.3333, 0.357], ["Si", 0.9914, 0.4907, 0.0], ["Si", 0.1599, 0.8269, 0.9995], ["Si", 0.002, 0.9974, 0.9988], ["Si", 0.1614, 0.3252, 0.0006], ["Si", 0.3212, 0.6546, 0.9984], ["Si", 0.3365, 0.1668, 0.0001], ["Si", 0.4969, 0.4951, 0.9995], ["Si", 0.6631, 0.8272, 0.9998], ["Si", 0.4957, 0.9932, 0.0001], ["Si", 0.6649, 0.3315, 0.0007], ["Si", 0.8288, 0.6644, 0.9988], ["Si", 0.8237, 0.1582, 0.001], ["C", 0.1602, 0.6603, 0.0137], ["C", 0.3296, 0.9949, 0.0133], ["C", 0.1666, 0.1631, 0.0141], ["C", 0.3285, 0.4943, 0.0135], ["C", 0.4931, 0.8243, 0.0132], ["C", 0.4996, 0.3319, 0.015], ["C", 0.6629, 0.6625, 0.0141], ["C", 0.8319, 0.9949, 0.0135], ["C", 0.6601, 0.1617, 0.015], ["C", 0.831, 0.4986, 0.014], ["C", 0.9965, 0.8296, 0.0139], ["C", 0.9943, 0.3258, 0.0144], ["Si", 0.1655, 0.6656, 0.0571], ["Si", 0.3327, 0.9992, 0.057], ["Si", 0.1667, 0.1661, 0.0573], ["Si", 0.3327, 0.4994, 0.0571], ["Si", 0.4982, 0.8309, 0.057], ["Si", 0.5001, 0.3333, 0.0576], ["Si", 0.6662, 0.666, 0.0572], ["Si", 0.8335, 0.9989, 0.0571], ["Si", 0.665, 0.1657, 0.0577], ["Si", 0.8332, 0.5004, 0.0573], ["Si", 0.9992, 0.8326, 0.0571], ["Si", 0.9989, 0.3318, 0.0575], ["C", 0.1667, 0.5, 0.0717], ["C", 0.3333, 0.8333, 0.0717], ["C", 0.1667, 1.0, 0.0717], ["C", 0.3333, 0.3333, 0.0717], ["C", 0.5, 0.6667, 0.0717], ["C", 0.5, 0.1667, 0.0717], ["C", 0.6667, 0.5, 0.0717], ["C", 0.8333, 0.8333, 0.0717], ["C", 0.6667, 1.0, 0.0717], ["C", 0.8333, 0.3333, 0.0717], ["C", 0.0, 0.6667, 0.0717], ["C", 0.0, 0.1667, 0.0717], ["Si", 0.1667, 0.5, 0.115], ["Si", 0.3333, 0.8333, 0.115], ["Si", 0.1667, 1.0, 0.115], ["Si", 0.3333, 0.3333, 0.115], ["Si", 0.5, 0.6667, 0.115], ["Si", 0.5, 0.1667, 0.115], ["Si", 0.6667, 0.5, 0.115], ["Si", 0.8333, 0.8333, 0.115], ["Si", 0.6667, 1.0, 0.115], ["Si", 0.8333, 0.3333, 0.115], ["Si", 0.0, 0.6667, 0.115], ["Si", 0.0, 0.1667, 0.115], ["C", 0.1667, 0.6667, 0.1294], ["C", 0.3333, 0.0, 0.1294], ["C", 0.1667, 0.1667, 0.1294], ["C", 0.3333, 0.5, 0.1294], ["C", 0.5, 0.8333, 0.1294], ["C", 0.5, 0.3333, 0.1294], ["C", 0.6667, 0.6667, 0.1294], ["C", 0.8333, 0.0, 0.1294], ["C", 0.6667, 0.1667, 0.1294], ["C", 0.8333, 0.5, 0.1294], ["C", 0.0, 0.8333, 0.1294], ["C", 0.0, 0.3333, 0.1294], ["Si", 0.1667, 0.6667, 0.1725], ["Si", 0.3333, 0.0, 0.1725], ["Si", 0.1667, 0.1667, 0.1725], ["Si", 0.3333, 0.5, 0.1725], ["Si", 0.5, 0.8333, 0.1725], ["Si", 0.5, 0.3333, 0.1725], ["Si", 0.6667, 0.6667, 0.1725], ["Si", 0.8333, 0.0, 0.1725], ["Si", 0.6667, 0.1667, 0.1725], ["Si", 0.8333, 0.5, 0.1725], ["Si", 0.0, 0.8333, 0.1725], ["Si", 0.0, 0.3333, 0.1725], ["C", 1.0, 0.5, 0.1867], ["C", 0.1667, 0.8333, 0.1867], ["C", 0.0, 0.0, 0.1867], ["C", 0.1667, 0.3333, 0.1867], ["C", 0.3333, 0.6667, 0.1867], ["C", 0.3333, 0.1667, 0.1867], ["C", 0.5, 0.5, 0.1867], ["C", 0.6667, 0.8333, 0.1867], ["C", 0.5, 1.0, 0.1867], ["C", 0.6667, 0.3333, 0.1867], ["C", 0.8333, 0.6667, 0.1867], ["C", 0.8333, 0.1667, 0.1867], ["Si", 1.0, 0.5, 0.23], ["Si", 0.1667, 0.8333, 0.23], ["Si", 0.0, 0.0, 0.23], ["Si", 0.1667, 0.3333, 0.23], ["Si", 0.3333, 0.6667, 0.23], ["Si", 0.3333, 0.1667, 0.23], ["Si", 0.5, 0.5, 0.23], ["Si", 0.6667, 0.8333, 0.23], ["Si", 0.5, 1.0, 0.23], ["Si", 0.6667, 0.3333, 0.23], ["Si", 0.8333, 0.6667, 0.23], ["Si", 0.8333, 0.1667, 0.23], ["C", 0.1667, 0.6667, 0.2444], ["C", 0.3333, 0.0, 0.2444], ["C", 0.1667, 0.1667, 0.2444], ["C", 0.3333, 0.5, 0.2444], ["C", 0.5, 0.8333, 0.2444], ["C", 0.5, 0.3333, 0.2444], ["C", 0.6667, 0.6667, 0.2444], ["C", 0.8333, 0.0, 0.2444], ["C", 0.6667, 0.1667, 0.2444], ["C", 0.8333, 0.5, 0.2444], ["C", 0.0, 0.8333, 0.2444], ["C", 0.0, 0.3333, 0.2444], ["H", 0.1667, 0.6667, 0.2688], ["H", 0.3333, 0.0, 0.2688], ["H", 0.1667, 0.1667, 0.2688], ["H", 0.3333, 0.5, 0.2688], ["H", 0.5, 0.8333, 0.2688], ["H", 0.5, 0.3333, 0.2688], ["H", 0.6667, 0.6667, 0.2688], ["H", 0.8333, 0.0, 0.2688], ["H", 0.6667, 0.1667, 0.2688], ["H", 0.8333, 0.5, 0.2688], ["H", 0.0, 0.8333, 0.2688], ["H", 0.0, 0.3333, 0.2688], ["O", 0.8373, 0.1904, 0.6642], ["Sc", 0.8964, 0.5481, 0.8112], ["O", 0.0597, 0.5385, 0.7846], ["O", 0.003, 0.5072, 0.6645], ["O", 0.3409, 0.8327, 0.7854], ["O", 0.1863, 0.9815, 0.7764], ["O", 0.8162, 0.9863, 0.8601], ["Al", 0.6393, 0.962, 0.9405], ["O", 0.1506, 0.3681, 0.8423], ["Sc", 0.8662, 0.9023, 0.6942], ["O", 0.5949, 0.0269, 0.7637], ["O", 0.8263, 0.6777, 0.9614], ["Al", 0.0693, 0.6235, 0.8706], ["O", 0.9037, 0.2122, 0.7659], ["O", 0.2836, 0.629, 0.9598], ["O", 0.8052, 0.515, 0.7116], ["O", 0.6183, 0.148, 0.8549], ["Al", 0.1316, 0.4602, 0.9445], ["O", 0.6912, 0.6732, 0.7096], ["Sc", 0.7884, 0.6096, 0.8732], ["Sc", 0.8594, 0.9161, 0.8197], ["O", 0.1904, 0.3779, 0.7716], ["O", 0.1784, 0.3306, 0.6654], ["Al", 0.6754, 0.0219, 0.8524], ["O", 0.2833, 0.9274, 0.902], ["Al", 0.7732, 0.6201, 0.7409], ["Sc", 0.3212, 0.8339, 0.9344], ["O", 0.8904, 0.7711, 0.8447], ["Sc", 0.0999, 0.9125, 0.8624], ["O", 0.051, 0.0152, 0.9019], ["O", 0.9227, 0.9599, 0.7731], ["Al", 0.0141, 0.8674, 0.7623], ["O", 0.7732, 0.3274, 0.7994], ["O", 0.6162, 0.4671, 0.9094], ["O", 0.6879, 0.8387, 0.6634], ["O", 0.0243, 0.0196, 0.6629], ["O", 0.0072, 0.7149, 0.8952], ["O", 0.2313, 0.6141, 0.8822], ["O", 0.0105, 0.401, 0.7215], ["O", 0.3558, 0.1852, 0.963], ["Sc", 0.1975, 0.1815, 0.9321], ["Sc", 0.4668, 0.17, 0.6939], ["Al", 0.3406, 0.8518, 0.6906], ["O", 0.9845, 0.4649, 0.9625], ["O", 0.4716, 0.0009, 0.6636], ["O", 0.7913, 0.1396, 0.9642], ["Sc", 0.3786, 0.0088, 0.7637], ["O", 0.6083, 0.1952, 0.9156], ["Al", 0.6939, 0.5387, 0.6821], ["O", 0.7186, 0.0259, 0.8127], ["O", 0.5, 0.4944, 0.9624], ["O", 0.4959, 0.8218, 0.915], ["O", 0.6657, 0.3591, 0.6645], ["O", 0.5127, 0.8498, 0.8512], ["Al", 0.1899, 0.1858, 0.6877], ["Sc", 0.9875, 0.8219, 0.9338], ["O", 0.0261, 0.0037, 0.9615], ["O", 0.2568, 0.3596, 0.9023], ["Sc", 0.4387, 0.1081, 0.8808], ["Al", 0.2579, 0.4382, 0.8101], ["O", 0.1784, 0.8321, 0.6635], ["Al", 0.1563, 0.4125, 0.8802], ["O", 0.113, 0.7057, 0.8339], ["Sc", 0.8313, 0.3302, 0.6934], ["O", 0.4607, 0.178, 0.7925], ["O", 0.6021, 0.5156, 0.7597], ["O", 0.4952, 0.5923, 0.8849], ["O", 0.0717, 0.0393, 0.8314], ["Al", 0.742, 0.1593, 0.786], ["O", 0.5325, 0.5206, 0.6634], ["Sc", 0.0205, 0.6897, 0.6936], ["O", 0.3513, 0.9911, 0.7168], ["Sc", 0.8088, 0.2742, 0.9302], ["O", 0.4041, 0.4106, 0.8013], ["O", 0.6416, 0.7362, 0.803], ["O", 0.3543, 0.2624, 0.7149], ["Sc", 0.1842, 0.5086, 0.6944], ["O", 0.3558, 0.5298, 0.718], ["O", 0.8887, 0.4959, 0.8591], ["Al", 0.4357, 0.3958, 0.8872], ["O", 0.3174, 0.1644, 0.6619], ["O", 0.9652, 0.8102, 0.7227], ["O", 0.692, 0.5111, 0.8248], ["O", 0.3433, 0.6738, 0.6637], ["O", 0.8927, 0.6821, 0.774], ["Sc", 0.6164, 0.6443, 0.9308], ["O", 0.7764, 0.0577, 0.9127], ["Al", 0.5905, 0.5535, 0.7992], ["Sc", 0.2719, 0.1363, 0.815], ["O", 0.7976, 0.7846, 0.9074], ["O", 0.1922, 0.6936, 0.7095], ["O", 0.0266, 0.387, 0.9099], ["O", 0.7797, 0.9893, 0.7224], ["O", 0.1548, 0.3226, 0.9623], ["Al", 0.2091, 0.6824, 0.8039], ["O", 0.4954, 0.9749, 0.9621], ["O", 0.154, 0.8201, 0.9617], ["O", 0.3832, 0.2282, 0.9098], ["O", 0.3328, 0.6248, 0.8133], ["O", 0.492, 0.8476, 0.7095], ["Al", 0.8649, 0.9703, 0.8966], ["O", 0.6725, 0.3379, 0.9636], ["O", 0.6506, 0.1804, 0.7128], ["O", 0.2969, 0.016, 0.8449], ["O", 0.6587, 0.8276, 0.962], ["O", 0.4512, 0.2985, 0.8552], ["Al", 0.9346, 0.0858, 0.7462], ["Sc", 0.5183, 0.8275, 0.8033], ["Al", 0.4352, 0.719, 0.8802], ["O", 0.0576, 0.1143, 0.7172], ["Al", 0.6271, 0.0107, 0.7246], ["O", 0.8485, 0.6776, 0.6619], ["Sc", 0.3786, 0.402, 0.7483], ["Al", 0.5351, 0.2956, 0.9357], ["Sc", 0.5988, 0.2874, 0.8261], ["Sc", 0.5188, 0.6882, 0.6931], ["Al", 0.0411, 0.3968, 0.7611]]}, "definitions": "The barrier for holes is the channel's valence edge less the insulator's, and that for electrons is the insulator's conduction edge less the channel's. By our own rule, the glass's valence edge passes over one filled level for every 20 anions, which in oxides usually puts it 0.2 to 0.7 eV under the highest, and with nitrogen can put it further. Its conduction edge passes over up to as many empty levels that are spread over fewer than ten atoms.", "notes_on_the_results": {"known_limit": "Against 12 measured cases on GaN and SiC, ten of this method's conduction edges were within about 0.8 eV, as often high as low. MgO's was about 3 eV too low, and that of an oxide of Al and Ti 1.5 eV too high. So a change in the barrier for electrons between insulators was no better than predicting none. "}, "run_times": ["r²SCAN and HSE06 on the channel's crystal (8 atoms): 8 s on 16 vCPUs (Intel Xeon).", "melt, quench and vibrations of the glass with PET-MAD, 6 runs (115 atoms): 2,733 to 3,621 s each on 4 vCPUs (AMD EPYC).", "r²SCAN relaxation of the glass in the DFT code, 6 runs (115 atoms): 91 to 997 s each on 16 vCPUs (AMD EPYC, Intel Xeon).", "levels of the glass in the DFT code, once with HSE06 and twice with dielectric-dependent PBE0, 6 runs (115 atoms): 231 to 349 s each on 16 vCPUs (AMD EPYC, Intel Xeon).", "melt and quench of the insulator on the channel with PET-MAD, 10 runs (285 atoms): 828 to 1,966 s each on 16 vCPUs (AMD EPYC, Intel Xeon).", "r²SCAN relaxation of the stack in the DFT code, 10 runs (381 atoms): 165 to 398 s each on 16 vCPUs (AMD EPYC)."]}